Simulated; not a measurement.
{"formula": "La2CoNiSi4", "space_group": "Amm2", "property": "magnetic moments under pressure", "method": {"name": "r²SCAN, from cells of slightly less and more volume with the shape and atoms relaxed, at 0 K", "program": "dft", "known_error": "In our tests of r²SCAN on three strongly magnetic metals, the net moment's fall with pressure was within 12% of the measured one in two of them, but three times too small in YFe₂, and in 29 crystals whose d ln m/d ln V was 1 or more, another meta-GGA found no magnetic order in half, and typically differed by a factor of two in the rest."}, "notes": ["The remaining notes are on the crystal's structure and ground state.", "r²SCAN puts the magnetic metals Cr, Fe and Co too low in energy beside many of their compounds, so one that has been made can seem unstable, most of all where that element is among its competing phases."], "caution": "Some of these results are doubtful; see the notes after them.", "values": {"log_moment_slope_with_log_volume": null, "hydrostatic_bulk_modulus_GPa": 109}, "structure": {"cell": {"a": 4.093, "b": 4.234, "c": 16.591}, "sites": [["La", "2a", 0, 0, 0], ["La", "2b", 0.5, 0, 0.2163], ["Co", "2a", 0, 0, 0.7903], ["Ni", "2b", 0.5, 0, 0.4267], ["Si", "2a", 0, 0, 0.3573], ["Si", "2a", 0, 0, 0.6512], ["Si", "2b", 0.5, 0, 0.567], ["Si", "2b", 0.5, 0, 0.857]], "relaxed_in": "r²SCAN", "starting_structure": "a calculated one from the Open Quantum Materials Database"}, "ground_state": {"method": "r²SCAN", "program": "dft", "energy_above_hull_meV_per_atom": 18, "magnetic_order": "antiferromagnetic", "kind_of_order_is_decided_in_this_method": false}, "notes_on_the_results": {"notes": ["With 2% less and more volume (steps of 0.02 in ln V), and the shape and atoms relaxed, in the same magnetic order, the pressure changes by +2.27 and −2.08 GPa, which is a bulk modulus of 109 GPa. Each 1% of volume changes a by 0.27%, b by 0.39% and c by 0.34%.", "The integral of the spin density's size, which is 0.10 μB per atom, changes by −71.18% when squeezed and by +36.79% when stretched. Those make no single slope, as where the spin state changes. The squeezed side alone gives a d ln m/d ln V of 35.59 and the stretched side 18.40, and neither counts as a result.", "The remaining notes are on the crystal's structure and ground state.", "The magnetic order is undecided, since the lowest states are too close to rank with confidence. Only some starts reach its moments, and DFT often gives such a metal moments that the real one lacks, so this one's may not be real."]}, "run_times": {"this_property": ["r²SCAN relaxation in a fixed cell, 8 runs (16 atoms, 288 k-points, spin-polarised): from 95 s (2 steps) to 3.4 min (5 steps) on 16 vCPUs (AMD EPYC), summing to 21 min."]}}